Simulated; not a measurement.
{"formula": "Y4ZnN3", "space_group": "P6_3/mmc", "property": "band gap", "method": {"name": "HSE06, without phonons or spin–orbit coupling", "program": "dft", "known_error": "In our tests HSE06 left no gap in two magnets that are measured to have one of about 1 eV or more."}, "notes": ["The calculation keeps the crystal's symmetry, so it could miss a gap that needs orbitals or charges to order, or atoms to pair."], "caution": "The crystal's structure or ground state is in some doubt; see the notes after the results.", "values": {"band_gap_eV": 0.0, "sizes_of_the_largest_moments_within_atomic_spheres_μB": {"Zn": 0.12}}, "structure": {"cell": {"a": 3.477, "c": 26.244}, "sites": [["Y", "4e", 0, 0, 0.1582], ["Y", "4f", "1/3", "2/3", 0.0525], ["Zn", "2c", "1/3", "2/3", 0.25], ["N", "2a", 0, 0, 0], ["N", "4f", "1/3", "2/3", 0.6097]], "relaxed_in": "r²SCAN", "starting_structure": "a calculated one from the Open Quantum Materials Database"}, "ground_state": {"method": "r²SCAN", "program": "dft", "energy_above_hull_meV_per_atom": 97, "band_gap_eV": 0.0, "magnetic_order": "ferromagnetic", "kind_of_order_is_decided_in_this_method": false}, "notes_on_the_results": {"notes": ["Neither spin has a gap at the Fermi level in HSE06.", "The remaining notes are on the crystal's structure and ground state.", "The magnetic order is undecided, since no order with opposed spins was tried. DFT often gives a metal weak moments that the real one lacks, so this one's may not be real."]}, "run_times": {"this_property": ["HSE06 single point with band energies (16 atoms, 64 k-points, bands at 6 k-points, spin-polarised): 4.7 min on 16 vCPUs (AMD EPYC)."]}}